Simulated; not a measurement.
{"formula": "Ti3V3Pd2", "space_group": "R32", "property": "altermagnetism and spin splitting", "method": {"name": "r²SCAN", "program": "dft", "known_error": "Its classing of a given order agreed with a second analysis for all 137 antiferromagnets in our tests, so it is as sure as the calculated order and structure."}, "caution": "The crystal's structure or ground state is in some doubt; see the notes after the results.", "structure": {"cell": {"a": 6.989, "c": 8.537}, "sites": [["Ti", "9d", 0.7446, 0, 0], ["V", "9e", 0.2439, 0, 0.5], ["Pd", "6c", 0, 0, 0.2458]], "relaxed_in": "r²SCAN", "starting_structure": "a calculated one from the Open Quantum Materials Database"}, "values": {"is_altermagnet": false, "largest_spin_moment_within_a_sphere_μB": 1.35}, "ground_state": {"method": "r²SCAN", "program": "dft", "energy_above_hull_meV_per_atom": 51, "magnetic_order": "antiferromagnetic"}, "notes_on_the_results": {"notes": ["In the calculated order, spins are parallel out to 2.95 Å, and opposed in all of the V–V pairs at 3.04 Å. The real crystal's pattern can be another.", "It isn't an altermagnet, since a translation takes one spin's atoms to the other's, which makes the two spins' bands the same at every k-point. None of the orders that were searched is one.", "The remaining notes are on the crystal's structure and ground state.", "Only some starts reach its moments, and DFT often gives such a metal moments that the real one lacks, so this one's may not be real."]}}